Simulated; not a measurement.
{"formula": "Y3ZrIr8", "space_group": "R3m", "property": "Mössbauer parameters", "of": {"nucleus": "193Ir"}, "method": {"name": "r²SCAN", "program": "dft", "known_error": "These runs use's own PAW data, which differ from the ground state's."}, "notes": ["Spin–orbit coupling is left out, which can move the gradients at and beside Ir. In our tests it moved some heavy elements' by next to nothing, and Bi's in Bi₂Se₃ by over half."], "values": {"sites": {"Ir1": {"isomer_shift_mm_per_s": 1.03, "quadrupole_splitting_mm_per_s": -3.22, "Vzz_1e21_V_per_m2": -20.9, "asymmetry": 0, "Vzz_axis": "along c"}, "Ir2": {"isomer_shift_mm_per_s": 1.04, "quadrupole_splitting_mm_per_s": -3.3, "Vzz_1e21_V_per_m2": -21.4, "asymmetry": 0, "Vzz_axis": "along c"}, "Ir3": {"isomer_shift_mm_per_s": 1.0, "quadrupole_splitting_mm_per_s": -3.2, "Vzz_1e21_V_per_m2": -20.7, "asymmetry": 0.12, "Vzz_axis": "at 34° to its shortest bond (to Ir)"}, "Ir4": {"isomer_shift_mm_per_s": 1.07, "quadrupole_splitting_mm_per_s": -3.33, "Vzz_1e21_V_per_m2": -21.6, "asymmetry": 0.08, "Vzz_axis": "at 36° to its shortest bond (to Ir)"}}, "mean_isomer_shift_mm_per_s": 1.03}, "structure": {"cell": {"a": 5.302, "c": 25.985}, "sites": [["Y", "3a", 0, 0, 0], ["Y", "3a", 0, 0, 0.1254], ["Y", "3a", 0, 0, 0.5006], ["Zr", "3a", 0, 0, 0.625], ["Ir", "3a", 0, 0, 0.3128], ["Ir", "3a", 0, 0, 0.8127], ["Ir", "9b", 0.1657, 0.8343, 0.8974], ["Ir", "9b", 0.1675, 0.8325, 0.3948]], "relaxed_in": "r²SCAN", "starting_structure": "a calculated one from the Alexandria database"}, "ground_state": {"method": "r²SCAN", "program": "dft", "energy_above_hull_meV_per_atom": 38, "magnetic_order": "none"}, "notes_on_the_results": {"notes": ["The parameters are for atoms at rest. Velocities are for the γ ray of 73 keV. The splitting has the sign of eQVzz, for the ground level's tabulated quadrupole moment Q of +751 mb (Stone, IAEA, INDC(NDS)-0833, 2021). A site's number counts its element's sites in the structure's order.", "By Löwdin's projections in the DFT code, Ir1's d orbitals hold 7.96 electrons, and dxy + dx²−y² − (dxz + dyz)/2 − dz² is +0.23, with z along the axis of Vzz; Ir2's d orbitals hold 7.99 electrons, and dxy + dx²−y² − (dxz + dyz)/2 − dz² is +0.24, with z along the axis of Vzz; Ir4's d orbitals hold 7.98 electrons, and dxy + dx²−y² − (dxz + dyz)/2 − dz² is +0.24, with z along the axis of Vzz. These counts move charge from anions to cations, so they compare only between sites with like neighbours, and to about 0.03 electron. A positive imbalance makes Vzz more positive, but uneven p orbitals, which aren't counted, often outweigh it.", "The isomer shift is against Ir metal, from the density at the nucleus by a straight line that is fitted to the measured shifts of 7 sites. So few sites make the known error itself unsure, and five of them are complex ions, which we calculated in salts of our own choice."]}, "run_times": {"this_property": ["r²SCAN single point with electric field gradients (12 atoms, 864 k-points): 94 s on 4 vCPUs (Intel Xeon).", "r²SCAN single point with electric field gradients on a coarser k-mesh as a check (12 atoms, 500 k-points): 48 s on 4 vCPUs (Intel Xeon).", "r²SCAN single point (12 atoms, 500 k-points): 69 s on 4 vCPUs (Intel Xeon).", "Together these used 14 vCPU-minutes."]}}